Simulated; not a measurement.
{"formula": "MgCuP", "space_group": "Pnma", "property": "Seebeck coefficient against doping and temperature", "of": {"carriers": "holes"}, "method": {"name": "Boltzmann equation at a constant relaxation time, on r²SCAN's bands with spin–orbit coupling", "program": "The DFT code and BoltzTraP2 26.3.1", "known_error": "In our tests on 18 doped crystals with gaps under 1 eV in r²SCAN, it missed 76 measured coefficients by 24 μV/K in the median, and nine in ten by under 100."}, "notes": ["Each mass is that of one parabolic band with as many holes and the same conductivity or Seebeck coefficient. Those are of the holes alone, and count the undoped crystal's own among them.", "While one sign of carrier conducts, the coefficient depends on how the relaxation time changes with energy, and not on its length. The second set of values has scattering in proportion to the density of states, which in doped crystals missed measurements by more, nearly always falling short, and sometimes had the wrong sign.", "The highest power factor is sought among the dopings of 10¹⁷ to 10²¹ per cm³ that give the coefficient the carriers' own sign, and leave the Fermi level within 0.5 eV of the gap.", "Doping only moves the Fermi level in the static crystal's bands, which is crude at 10²¹ per cm³. Phonon drag and polarons are left out, and whether the crystal can be so doped or so heated isn't calculated."], "caution": "Some of these results are doubtful; see the notes after them.", "structure": {"cell": {"a": 6.494, "b": 3.824, "c": 7.089}, "sites": [["Mg", "4c", 0.0311, 0.25, 0.1802], ["Cu", "4c", 0.1253, 0.25, 0.5615], ["P", "4c", 0.2537, 0.25, 0.8785]], "relaxed_in": "r²SCAN", "starting_structure": "a calculated one from the Materials Project"}, "values": {"net_doping_per_cm3": [1e+18, 1e+19, 1e+20, 1e+21], "seebeck_coefficient_microvolt_per_K": {"300 K": [394, 282, 105, 30], "600 K": [22, 193, 178, 59], "900 K": [-5, 49, 200, 88]}, "seebeck_coefficient_with_scattering_by_density_of_states_microvolt_per_K": {"300 K": [284, 251, 77, 9], "600 K": [-101, 62, 129, 18], "900 K": [-100, -67, 114, 30]}, "seebeck_coefficient_by_axis_microvolt_per_K": {"a": {"300 K": [3, 301, 142, 40], "600 K": [-253, -105, 241, 76], "900 K": [-191, -160, 180, 106]}, "b": {"300 K": [442, 278, 100, 24], "600 K": [201, 276, 167, 49], "900 K": [140, 177, 202, 75]}, "c": {"300 K": [224, 315, 135, 40], "600 K": [-164, 39, 214, 80], "900 K": [-125, -79, 206, 116]}}, "conductivity_over_relaxation_time_1e18_per_ohm_m_s": {"300 K": [0.088, 0.75, 6.9, 51], "600 K": [0.85, 1.1, 6.4, 49], "900 K": [2.8, 2.8, 6.4, 47]}, "conductivity_over_relaxation_time_by_axis_1e18_per_ohm_m_s": {"a": {"300 K": [0.018, 0.097, 1.1, 28], "600 K": [0.62, 0.43, 1.5, 26], "900 K": [2.3, 2.0, 2.2, 25]}, "b": {"300 K": [0.22, 2.0, 18, 98], "600 K": [1.5, 2.3, 16, 95], "900 K": [4.4, 4.9, 14, 90]}, "c": {"300 K": [0.021, 0.15, 1.8, 26], "600 K": [0.48, 0.42, 2.0, 26], "900 K": [1.8, 1.6, 2.5, 25]}}, "undoped_seebeck_coefficient_microvolt_per_K": {"300 K": 12, "600 K": -3, "900 K": -11}, "undoped_seebeck_coefficient_with_scattering_by_density_of_states_microvolt_per_K": {"300 K": -186, "600 K": -118, "900 K": -103}, "undoped_seebeck_coefficient_by_axis_microvolt_per_K": {"a": {"300 K": -429, "600 K": -262, "900 K": -194}, "b": {"300 K": 298, "600 K": 182, "900 K": 135}, "c": {"300 K": -322, "600 K": -182, "900 K": -130}}, "undoped_conductivity_over_relaxation_time_1e18_per_ohm_m_s": {"300 K": 0.045, "600 K": 0.85, "900 K": 2.8}, "undoped_conductivity_over_relaxation_time_by_axis_1e18_per_ohm_m_s": {"a": {"300 K": 0.033, "600 K": 0.66, "900 K": 2.3}, "b": {"300 K": 0.078, "600 K": 1.4, "900 K": 4.4}, "c": {"300 K": 0.024, "600 K": 0.5, "900 K": 1.8}}, "undoped_carriers_of_each_sign_per_cm3": {"300 K": 2.9e+17, "600 K": 5.8e+18, "900 K": 2.1e+19}, "fermi_level_below_the_valence_band_top_eV": {"300 K": [-0.08, -0.02, 0.07, 0.34], "600 K": [-0.12, -0.09, 0.04, 0.33], "900 K": [-0.14, -0.12, 0.0, 0.31]}, "conductivity_mass_in_electron_masses": {"300 K": [0.37, 0.38, 0.41, 0.56], "600 K": [0.42, 0.42, 0.44, 0.58], "900 K": [0.46, 0.46, 0.48, 0.6]}, "seebeck_mass_in_electron_masses": {"300 K": [0.9, 0.89, 0.83, 0.99], "600 K": [0.86, 0.86, 0.87, 1.0], "900 K": [0.9, 0.9, 0.91, 1.0]}, "highest_power_factor_over_relaxation_time_1e10_W_per_m_K2_s": {"300 K": 8.5, "600 K": 22, "900 K": 39}, "doping_at_that_power_factor_per_cm3": {"300 K": 5e+19, "600 K": 2e+20, "900 K": 5e+20}, "seebeck_coefficient_at_that_power_factor_microvolt_per_K": {"300 K": 156, "600 K": 126, "900 K": 126}, "gap_of_these_bands_eV": 0.21}, "ground_state": {"method": "r²SCAN", "program": "dft", "energy_above_hull_meV_per_atom": 0, "magnetic_order": "none"}, "notes_on_the_results": {"notes": ["The undoped crystal's own electrons and holes change the coefficient by 10 μV/K or more up to 10¹⁸ per cm³ at 300 K, up to 10¹⁹ at 600 K and up to 10²⁰ at 900 K, and the second set's often at heavier doping and lower temperature too. Those values, of which some even have their sign reversed, hang on the gap, and on giving electrons and holes the same relaxation time. r²SCAN usually makes a gap too narrow. HSE06 gives these bands a gap of 0.50 eV.", "The bands have a gap of 0.21 eV, against a gap of 0.21 eV without spin–orbit coupling.", "Within 0.3 eV of their top, the valence bands have maxima at Γ (one valley) and at Γ (one valley, 0.16 eV lower).", "The sums count the calculated bands' states within 1.2 eV of the band edges, with BoltzTraP2's limit on the Fermi function's argument (fd._FD_XMAX) set to 60. For the second set, our script finds the mean squared velocity at each energy in bins of 0.005 meV, on up to eight randomly shifted k-meshes.", "BoltzTraP2 interpolated the bands from 293 k-points that symmetry leaves distinct, and misses further points near the edges by about 1 meV. As a check, the sums were repeated with those further points in the interpolation, and on a coarser mesh of the interpolated bands, each time with other random shifts. That changes the given tables of Seebeck coefficients and conductivities by 2% or less, with a coefficient's size taken as at least 86 μV/K and at most 500.", "The undoped values hang on the gap, and the coefficient above all on the assumption that electrons and holes have the same relaxation time. At 300 K the two sets disagree even in its sign, so the bands alone don't settle it.", "The values without an axis are for grains of all orientations side by side. It can conduct under 5% as well along a as it does at best, so the coefficient there is of little use, and a few carriers of the other sign can set it.", "The remaining notes are on the crystal's structure and ground state.", "In r²SCAN, a gap as narrow as this crystal's is often half the real one, or less."]}, "run_times": {"this_property": ["r²SCAN+SOC single point with band energies, 4 runs (12 atoms, 108 k-points): from 15 s (bands at 22 k-points) to 42 s (bands at 119 k-points) on 16 vCPUs (AMD EPYC), summing to 1.8 min.", "BoltzTraP2, band interpolation and Boltzmann transport, 3 runs (12 atoms, 10 bands): from 30 s to 46 s (both of those: 293 irreducible k-points) on 4 vCPUs (Intel Xeon), summing to 2.0 min.", "BoltzTraP2, band interpolation and search for valleys (12 atoms, 10 bands, 293 irreducible k-points): 10 s on 4 vCPUs (Intel Xeon).", "Together these used 37 vCPU-minutes."]}}